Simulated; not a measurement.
{"material": "amorphous B₆₆Si₁₆H₉N₉ at 2.393 g/cm³", "family": "covalent amorphous films", "design": {"base": "B", "second": "Si", "second_percent": 16, "third": "N", "third_percent": 9, "fourth": "H", "fourth_percent": 9, "packing": 97}, "nominal_atomic_percent": {"B": 66.0, "H": 9.0, "N": 9.0, "Si": 16.0}, "method": "One cell of this glass, which learned potentials quenched from the melt and DFT then relaxed. One cell's values scatter about the glass's. Springs hindered gas molecules from forming while it was hot, and where there is Si they also hinder any O from bonding to C or H. The density is an input. So fast a quench leaves far more dangling bonds than a real film has, and the composition may really crystallise or unmix. VASP then calculated the cells in r²SCAN+rVV10 at one k-point, without spin. A cell counts as relaxed if no force is over 0.15 eV/Å. A learned potential proposes how the ions follow a strain or a field, and directions in which it slides are pinned. That can leave one cell's modulus a fifth too high. The moduli are Voigt's averages, an upper bound. Neighbours are counted within 0.4 Å of the sum of their covalent radii but not across four-membered rings, and their means are over the atoms other than hydrogen. The mean bond length averages each kind of bond's median, and leaves out bonds to hydrogen. The formation energy is from the elements' crystals and molecules, whose runs had their own cutoff and k-meshes, with no correction. The electrons' responses are plain r²SCAN's. The spectrum is of independent electrons on a finer mesh, with the empty bands raised by HSE06's shift. The index is at 633 nm, from ε∞ in a finite field, with that spectrum's dispersion. A defect's absorption can pull a cell's index below √ε∞.", "check_against_measurements": {"summary": "Against measurements on deposited films, at their measured densities, this method's mean error, and its root-mean-square error in a change, were: Young's modulus 15% high and 31% (9 cases, and 4 with no value); index 31% high and 76% (10 cases, and 7 with no value); dielectric constant κ 4% low and 23% (13 cases, and 1 with no value). Over amorphous materials of all sorts, they were 1% high and 2% for 50 bond lengths, and 1% high and 13% for 53 coordination numbers. The index did no better than predicting no change. No formation energy or thermal conductivity was compared.", "properties": {"Young's modulus": {"bar": "missed, with an error in a change of 31%, against a bar of 22% and 143% for predicting no change", "least_change_taken_as_resolved": "37%"}, "dielectric constant κ": {"bar": "missed, with an error in a change of 23%, against a bar of 15% and 40% for predicting no change", "least_change_taken_as_resolved": "27%"}, "mean bond length": {"bar": "missed, with an error in a change of 2.7% among films, against a bar of 2% and 22% for predicting no change", "least_change_taken_as_resolved": "4%"}, "mean coordination number": {"bar": "missed, with an error in a change of 13% (15% among films), against a bar of 10% and 69% for predicting no change", "least_change_taken_as_resolved": "17%"}}, "failed": {"refractive index": "an error in a change of 76%, against a bar of 3.5% and 18% for predicting no change"}}, "atoms_in_the_cell": {"B": 72, "H": 10, "N": 10, "Si": 17}, "density_g_per_cm3": 2.393, "youngs_modulus_gpa": 233.024, "mean_coordination": 5.141, "mean_bond_length_angstrom": 1.826, "formation_energy_ev_per_atom": 0.096, "pressure_gpa": 2.739, "bulk_modulus_gpa": 136.679, "shear_modulus_gpa": 95.828, "failures": [], "structure_from_the_learned_potential": {"cubic_cell_side_angstrom": 9.918, "positions_angstrom": {"B": [[7.098, 7.946, 3.578], [0.415, 9.348, 2.439], [6.56, 4.686, 3.678], [5.312, 3.011, 8.737], [4.469, 8.763, 3.227], [8.308, 5.983, 0.957], [2.42, 8.756, 7.402], [2.422, 4.69, 5.746], [1.239, 5.465, 8.758], [0.818, 9.148, 6.727], [5.458, 7.348, 3.63], [1.872, 4.226, 9.824], [0.142, 0.19, 5.446], [2.782, 7.651, 0.262], [9.392, 9.135, 7.938], [1.407, 2.548, 9.509], [9.34, 1.427, 6.366], [4.571, 8.24, 4.902], [5.051, 9.399, 7.443], [0.954, 1.365, 6.826], [6.417, 8.876, 8.362], [5.62, 9.404, 5.705], [4.615, 0.083, 4.422], [1.787, 2.598, 7.74], [9.753, 8.392, 9.579], [2.588, 4.941, 1.348], [3.115, 3.766, 7.158], [0.945, 5.348, 6.005], [6.287, 4.394, 2.034], [1.702, 4.521, 7.351], [9.43, 4.848, 1.581], [7.092, 7.214, 8.034], [0.645, 3.784, 8.537], [1.037, 8.557, 8.37], [2.148, 0.203, 6.326], [2.309, 9.693, 8.967], [9.812, 0.009, 0.961], [5.994, 8.563, 2.43], [3.501, 0.272, 7.632], [8.716, 0.301, 2.519], [6.217, 7.652, 5.208], [5.121, 1.201, 1.613], [0.018, 1.571, 9.869], [8.743, 1.525, 1.24], [0.046, 0.356, 3.781], [4.705, 3.227, 7.037], [1.945, 6.656, 1.402], [1.019, 6.977, 9.653], [9.45, 1.875, 3.019], [9.423, 1.062, 8.109], [4.796, 3.396, 5.254], [2.754, 1.505, 8.924], [6.198, 6.481, 6.717], [8.769, 4.243, 3.082], [9.004, 7.058, 9.904], [3.32, 4.145, 2.634], [6.627, 0.039, 7.05], [3.637, 4.687, 9.801], [7.681, 6.075, 9.245], [7.668, 7.258, 6.299], [0.388, 0.037, 9.205], [6.243, 0.68, 4.423], [5.514, 0.254, 2.923], [6.39, 9.302, 0.06], [6.713, 5.534, 0.823], [3.686, 2.118, 7.653], [2.894, 5.126, 8.38], [3.643, 6.263, 0.934], [7.219, 9.67, 3.211], [0.943, 5.352, 0.856], [5.371, 7.501, 7.965], [7.881, 8.679, 7.392]], "H": [[9.127, 4.885, 6.916], [0.693, 2.226, 2.37], [3.486, 8.644, 2.586], [2.139, 7.807, 4.179], [0.881, 6.558, 6.049], [7.976, 5.067, 8.662], [6.49, 1.797, 4.727], [9.378, 3.696, 8.567], [3.152, 5.648, 5.639], [3.649, 7.753, 5.443]], "N": [[7.474, 3.314, 6.639], [5.835, 4.218, 4.798], [9.477, 4.766, 5.957], [4.645, 3.667, 9.827], [2.942, 9.075, 0.234], [8.984, 3.03, 3.824], [6.024, 8.307, 0.958], [7.899, 5.296, 3.832], [9.787, 6.781, 3.751], [6.555, 2.296, 8.998]], "Si": [[4.659, 5.71, 2.686], [2.901, 1.045, 4.684], [8.339, 6.698, 2.763], [6.802, 1.311, 0.528], [8.865, 6.207, 5.093], [1.734, 0.948, 2.613], [7.654, 9.223, 5.308], [1.212, 7.623, 3.054], [8.833, 3.099, 5.577], [2.986, 3.346, 4.373], [4.81, 3.145, 1.596], [3.405, 7.081, 8.145], [3.369, 0.734, 0.825], [6.18, 4.468, 6.511], [7.917, 3.776, 0.993], [5.38, 6.899, 0.119], [7.441, 1.817, 7.545]]}}, "structure_relaxed_by_dft": {"cubic_cell_side_angstrom": 9.918, "positions_angstrom": {"B": [[7.196, 8.042, 3.642], [0.337, 9.311, 2.409], [6.608, 4.601, 3.706], [5.343, 3.069, 8.757], [4.519, 8.766, 3.21], [8.257, 6.092, 0.977], [2.421, 8.741, 7.351], [2.433, 4.737, 5.747], [1.284, 5.434, 8.791], [0.832, 9.251, 6.667], [5.572, 7.403, 3.626], [1.887, 4.181, 9.816], [9.838, 0.13, 5.407], [2.8, 7.596, 0.282], [9.385, 9.138, 7.902], [1.427, 2.492, 9.473], [9.315, 1.423, 6.374], [4.59, 8.243, 4.882], [5.063, 9.386, 7.433], [0.942, 1.287, 6.836], [6.437, 8.897, 8.357], [5.622, 9.415, 5.688], [4.621, 0.108, 4.406], [1.765, 2.584, 7.658], [9.769, 8.266, 9.507], [2.535, 4.876, 1.357], [3.112, 3.75, 7.126], [0.951, 5.379, 5.986], [6.294, 4.216, 2.089], [1.721, 4.51, 7.353], [9.378, 4.86, 1.506], [7.083, 7.24, 8.076], [0.674, 3.76, 8.544], [1.028, 8.555, 8.312], [2.234, 0.207, 6.339], [2.283, 9.658, 8.964], [9.818, 0.045, 0.928], [6.078, 8.645, 2.431], [3.525, 0.248, 7.633], [8.706, 0.384, 2.507], [6.231, 7.708, 5.217], [5.11, 1.208, 1.567], [0.008, 1.552, 9.839], [8.743, 1.587, 1.229], [9.906, 0.346, 3.752], [4.703, 3.23, 7.076], [1.943, 6.602, 1.444], [1.181, 6.975, 9.602], [9.469, 1.928, 3.009], [9.383, 1.026, 8.113], [4.778, 3.431, 5.262], [2.715, 1.458, 8.885], [6.174, 6.504, 6.76], [8.894, 4.34, 3.132], [8.617, 7.182, 9.76], [3.106, 3.837, 2.536], [6.625, 0.072, 7.06], [3.649, 4.698, 9.806], [7.42, 5.988, 9.39], [7.656, 7.238, 6.343], [0.326, 9.902, 9.214], [6.243, 0.726, 4.428], [5.512, 0.296, 2.908], [6.498, 9.326, 0.041], [6.663, 5.603, 1.045], [3.654, 2.093, 7.646], [2.956, 5.092, 8.341], [3.648, 6.192, 1.035], [7.244, 9.77, 3.232], [0.911, 5.355, 0.784], [5.359, 7.547, 8.0], [7.895, 8.67, 7.359]], "H": [[9.133, 4.876, 6.96], [0.729, 2.194, 2.355], [3.552, 8.597, 2.548], [2.134, 7.902, 4.12], [0.85, 6.592, 6.105], [7.638, 4.98, 8.769], [6.486, 1.83, 4.78], [9.401, 3.775, 8.595], [3.218, 5.657, 5.707], [3.645, 7.749, 5.393]], "N": [[7.478, 3.342, 6.663], [5.832, 4.234, 4.827], [9.483, 4.762, 5.999], [4.645, 3.675, 9.85], [2.962, 9.021, 0.207], [9.073, 3.106, 3.837], [6.075, 8.368, 0.961], [7.902, 5.304, 3.864], [9.816, 6.703, 3.78], [6.61, 2.392, 9.038]], "Si": [[5.175, 5.894, 2.366], [2.884, 1.01, 4.655], [8.348, 6.73, 2.779], [6.779, 1.315, 0.517], [8.862, 6.197, 5.127], [1.722, 0.841, 2.595], [7.696, 9.316, 5.304], [1.184, 7.594, 3.036], [8.831, 3.116, 5.597], [2.932, 3.329, 4.409], [4.769, 3.113, 1.603], [3.399, 7.053, 8.123], [3.398, 0.684, 0.823], [6.168, 4.478, 6.543], [7.947, 3.558, 1.099], [5.429, 6.952, 0.122], [7.467, 1.839, 7.587]]}}, "run_times": ["melt and quenches on learned NEPs in LAMMPS, and an anneal on PET-MAD-S 1.6, 6 runs (103 to 110 atoms): 5,826 to 7,466 s each on 4 vCPUs (AMD EPYC).", "r²SCAN+rVV10 relaxation in VASP, 6 runs (103 to 110 atoms): 401 to 730 s each on 16 vCPUs (AMD EPYC, Intel Xeon).", "r²SCAN response to a field in VASP, 3 runs (103 to 110 atoms): 508 to 668 s each on 16 vCPUs (Intel Xeon).", "r²SCAN+rVV10 force constants in VASP, with no result: 292 s on 16 vCPUs (Intel Xeon).", "r²SCAN+rVV10 elastic constants in VASP, 6 runs (103 to 110 atoms): 691 to 1,158 s each on 16 vCPUs (AMD EPYC, Intel Xeon).", "HSE06 levels in VASP, 4 runs (103 to 110 atoms): 72 to 106 s each on 16 vCPUs (AMD EPYC).", "r²SCAN optical spectrum in VASP, 4 runs (103 to 110 atoms): 269 to 370 s each on 16 vCPUs (AMD EPYC, Intel Xeon).", "r²SCAN+rVV10 force constants in VASP, 2 runs (103 to 110 atoms): 424 to 528 s each on 16 vCPUs (AMD EPYC, Intel Xeon).", "r²SCAN response to a field in VASP, with no result: 1,570 s on 16 vCPUs (Intel Xeon)."]}